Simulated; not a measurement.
{"formula": "Bi3InSn2Se8", "space_group": "C2/m", "property": "point defect", "of": {"defect": "In vacancy"}, "method": {"name": "r²SCAN+rVV10 supercell at one k-point, searched from several starting structures in PBEsol, corrected for its size, and set against HSE06's band edges", "program": "VASP 6.6.1, with our DFT code for the band edges and the permittivity, and pydefect 0.10.1 for the correction", "known_error": "This sort of defect wasn't checked systematically, but donors' levels deeper than 0.1 eV were 0.4 eV from measured ones on average, and anion vacancies' 0.6 eV; formation energies were 0.5 eV off for Schottky and Frenkel pairs, nearly all in halides, and a like calculation of neutral oxygen vacancies was 0.8 eV off."}, "notes": ["Charges from +3 to −3 were calculated, in a supercell of 70 atoms whose images lie 12.4 Å apart. There, at one mean-value k-point, away from Γ, VASP relaxed 32 defect structures with PBEsol, and then, with r²SCAN+rVV10, the best at each charge that the defect held. A relaxation stops, often at its first step in the second functional, once it is predicted to gain under 4 meV more in the first or 8 meV in the second, and that gain is counted. One that runs out of steps may have up to 50 meV left. The size correction (after Kumagai and Oba) uses a static permittivity of 26 to 69 by axis.", "At a charge of −1 or above, the vacancy's holes can bond the anions around it in many ways. So further starting structures brought those anions together, or moved one towards the empty site. The most promising new structures, if any, were also relaxed in r²SCAN+rVV10, and count where it finds them clearly lower. A still lower one isn't ruled out.", "The remaining notes are on the crystal's structure and ground state.", "Without spin–orbit coupling, the gap in r²SCAN+rVV10 of a compound of Pb, Bi or Po can be far wider than the real one, as it is in PbTe and Bi₂Te₃.", "With spin–orbit coupling a gap in r²SCAN+rVV10 is usually too narrow, so it needn't be nearer the real one than the gap without."], "caution": "Some of these results are doubtful; see the notes after them.", "structure": {"cell": {"a": 13.636, "b": 4.123, "c": 15.429, "beta": 114.09}, "sites": [["Bi", "2a", 0, 0, 0], ["Bi", "4i", 0.3495, 0, 0.1396], ["In", "2d", 0, 0.5, 0.5], ["Sn", "4i", 0.2819, 0, 0.6428], ["Se", "4i", 0.0028, 0, 0.1918], ["Se", "4i", 0.1184, 0, 0.4648], ["Se", "4i", 0.3354, 0, 0.9365], ["Se", "4i", 0.3397, 0, 0.3209]], "relaxed_in": "r²SCAN+rVV10", "starting_structure": "a calculated one from the Open Quantum Materials Database"}, "values": {"host_band_gap_eV": 0.65, "stable_charges": null, "transition_levels": [{"charges": "-1/-3", "above_valence_band_eV": null, "below_conduction_band_eV": null}], "formation_energy_with_fermi_level_at_valence_band_top_eV": {"+3": 1.49, "-1": null, "-2": 2.49, "-3": 2.61}, "formation_energy_with_fermi_level_in_mid_gap_eV": 1.63, "growth_for_these_energies": {"favours_the_defect": "most", "chemical_potentials_from_elements_at_0_K_eV": {"In": -1.12}, "in_equilibrium_with": ["the phases into which the crystal would decompose, in its place", "solid SnSe from the Materials Project", "solid In₂Se₃ (structure by analogy)", "solid SnSe₂ from the Materials Project"]}, "opposite_growth": {"chemical_potentials_from_elements_at_0_K_eV": {"In": -0.76}, "in_equilibrium_with": ["the phases into which the crystal would decompose, in its place", "solid Bi₂Se₃ from the Materials Project", "solid In₂Se₃ (structure by analogy)", "solid BiIn₂Se₄ (structure by analogy)"], "adds_to_formation_energy_eV": 0.37}}, "ground_state": {"method": "r²SCAN+rVV10", "program": "our DFT code", "energy_above_hull_meV_per_atom": 8, "magnetic_order": "none"}, "notes_on_the_results": {"notes": ["Aligned by the mean electrostatic potential, HSE06's valence-band top lies 0.14 eV below r²SCAN+rVV10's, and its conduction-band bottom 0.05 eV above r²SCAN+rVV10's, whose gap is 0.46 eV with the supercell's settings. Spin–orbit coupling is left out, and may narrow that gap by up to about 1 eV. Unless it is said below, a deep level stays put while those edges move, so its depth changes by that edge's shift.", "At a charge of −3, its 6 nearest Se (at first 2.74 to 2.80 Å away) move by up to 0.2 Å outwards and 0.2 Å inwards. At a charge of +3, one Se atom nearby moves 2.7 Å, into the empty site, and then has 4 Se at 2.61 to 2.82 Å.", "At a charge of +1 it or the atoms near it can rearrange, but the best such structure that was found misses being stable by 0.10 eV where it comes nearest: one Se atom nearby moves 2.2 Å, into the empty site, and then has 2 Se at 2.46 Å.", "These energies put the crystal 8 meV per atom above its competing phases of other formulas, which is within the functional's error, so it is taken as level with them, which narrows the chemical potentials' range or fixes them.", "These further numbers aren't settled. By r²SCAN+rVV10's own states, at +3, +1, −1, −2 and −3, (−1/−2) lies 0.05 eV inside the valence band, and (+3/−3) lies 0.19 eV above the valence-band top. A carrier in a wide orbital is counted from its band edge there, and moves with it from r²SCAN to HSE06. The energy of so spread a hole depends on the cell. At its one k-point, the perfect crystal's highest filled level lies 0.08 eV below the valence-band top.", "Whether a charge more positive than −1 is stable isn't known, since that turns on an energy that this method can't give.", "These numbers aren't settled, and are only for information. The charges that came out stable are +3 and −3. With the Fermi level at the valence-band top, the formation energy came out at 1.96 eV at a charge of +1 and 2.48 eV or less at −1. A bound isn't a run's energy, but that of the next charge with a weakly bound carrier added. Counted from the valence-band top, the runs put the level (+3/−3) at 0.19 eV.", "At a charge of +3 it has in effect become Se on In's site beside a vacancy of Se. No barrier to that change was calculated, so a plain vacancy may persist, with other levels. Only the nearest neighbours are listed, so longer bonds may be left out.", "The remaining notes are on the crystal's structure and ground state.", "Spin–orbit coupling takes the ground state's density of states at the Fermi level from 0.00 to 0.03 per eV per atom."]}, "run_times": {"this_property": ["Our DFT code, r²SCAN single point (14 atoms, 36 k-points): 12 s on 4 vCPUs (AMD EPYC).", "Our DFT code, r²SCAN single point (14 atoms, 135 k-points): 10 s on 16 vCPUs (Intel Xeon).", "Our DFT code, r²SCAN single point with band energies, 3 runs (14 atoms, 80 k-points): from 26 s (bands at 10 k-points) to 75 s (bands at 98 k-points) on 4 vCPUs (Intel Xeon), summing to 2.2 min.", "Our DFT code, r²SCAN single point with band energies, 3 runs (14 atoms): from 7 s (64 k-points, bands at 4 k-points) to 15 s (80 k-points, bands at 10 k-points) on 16 vCPUs, summing to 32 s.", "Our DFT code, HSE06 single point with band energies (14 atoms, 40 k-points, bands at 4 k-points): 3.2 min on 32 vCPUs (AMD EPYC).", "Our DFT code, r²SCAN DFPT Γ-point phonons, permittivity and Born charges with their ground state (14 atoms, 135 k-points, 270-point k-mesh for the density and further k-points of its own for the field's response): 5.9 min on 16 vCPUs (AMD EPYC).", "pydefect, finite-size charge corrections, 36 runs: 2 to 3 s each on 4 vCPUs, summing to 88 s.", "Its runs, timed or not, include those on the perfect crystal, and any on an element, but not those behind its hull of competing phases."]}}